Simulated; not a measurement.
{"formula": "Sc2PuI6", "space_group": "C2/m", "property": "effective masses", "method": {"name": "r²SCAN+rVV10 without spin–orbit coupling or phonons, as the bare bands' conductivity masses, averaged over each edge's carriers at 300 K", "program": "The DFT code and BoltzTraP2 26.3.1", "known_error": "We have no test on magnets or on bands as narrow as its electrons', whose masses depend strongly on the functional, and whose real carriers often hop as small polarons."}, "notes": ["A carrier's mass is the harmonic mean over directions.", "The distance to the next band is the least at one k-point, among the states within 0.1 eV of the edge.", "The moments are held in their order, which a real crystal may have lost at 300 K. Another order, even of nearly the same energy, can halve or double a heavy mass.", "Values are capped at 50 mₑ. A heavier mass is only rough, and the interpolation's noise can make it far too light.", "In reality an actinide's 5f bands are much changed by spin–orbit coupling and by correlation, which are left out, so the figures for any edge that is made of them are only a rough guide.", "The remaining notes are on the crystal's structure and ground state.", "A partly filled 5f shell has several states in r²SCAN, and a calculation can end in one that is up to 0.1 eV per atom above the lowest, with another gap and another ranking of the magnetic orders.", "r²SCAN puts the filled 5f levels of plutonium too high and the empty ones too low, so the real gap may be much wider than r²SCAN's, as it was by 1.5 to 2 eV in our tests of three dioxides.", "The ground state's band edges weren't searched for again with spin–orbit coupling, so its gap with that may be too wide. The ground state's two gaps alone don't show whether spin–orbit coupling has inverted the bands.", "r²SCAN+rVV10 can choose the wrong magnetic order, or give one to a crystal that really has none."], "caution": "Some of these results are doubtful; see the notes after them.", "structure": {"cell": {"a": 16.379, "b": 4.037, "c": 10.239, "beta": 111.97}, "sites": [["Sc", "4i", 0.3499, 0, 0.6972], ["Pu", "2a", 0, 0, 0], ["I", "4i", 0.0234, 0, 0.3201], ["I", "4i", 0.2939, 0, 0.3715], ["I", "4i", 0.3483, 0, 0.9786]], "relaxed_in": "r²SCAN+rVV10", "starting_structure": "a calculated one from the Alexandria database"}, "values": {"electron_mass_mₑ": 5.5, "electron_masses_by_direction_mₑ": {"along b": 1.9, "at 5° from a": 39, "at 5° from the normal to the ab plane": "over 50"}, "electron_mass_within_layers_mₑ": 3.8, "electron_density_of_states_mass_mₑ": 6.6, "effective_density_of_conduction_states_at_300_K_per_cm3": 4.3e+20, "distance_to_the_next_conduction_band_of_its_spin_eV": 0.0, "hole_mass_mₑ": 1.5, "hole_masses_by_direction_mₑ": {"along a": 0.83, "along b": 1.4, "normal to the ab plane": "over 50"}, "hole_mass_within_layers_mₑ": 2.1, "hole_density_of_states_mass_mₑ": 1.5, "effective_density_of_valence_states_at_300_K_per_cm3": 4.5e+19, "distance_to_the_next_valence_band_of_its_spin_eV": 0.24}, "ground_state": {"method": "r²SCAN+rVV10", "program": "dft", "energy_above_hull_meV_per_atom": 9, "magnetic_order": "antiferromagnetic", "kind_of_order_is_decided_in_this_method": false}, "notes_on_the_results": {"notes": ["Electrons: 1.93 mₑ along b, 38.7 at 5° from a and 220 at 5° from the normal to the ab plane, with a harmonic mean of 5.46. Within the layers the mass runs from 1.93 mₑ along b to 100 at 25° from the normal to the ab plane, with a harmonic mean of 3.78, or 3.71 with the heavier counted as 50. Their density-of-states mass, with all bands and valleys, is 6.63 mₑ. At the edge's own wavevector, the next band of its spin lies 0.04 eV higher. Among the states within 0.1 eV of the edge, that vertical distance falls to zero.", "Holes: 0.83 mₑ along a, 1.35 along b and 140 normal to the ab plane, with a harmonic mean of 1.54. Within the layers the mass runs from 1.35 mₑ along b to 4.63 at 25° from the normal to the ab plane, with a harmonic mean of 2.09. Their density-of-states mass, with all bands and valleys, is 1.48 mₑ. At the edge's own wavevector, the next band of its spin lies 0.33 eV lower. Among the states within 0.1 eV of the edge, that vertical distance falls to about 0.24 eV.", "HSE06 puts a band edge in another valley, so the masses may differ from these.", "The gap of these bands, 0.13 eV, is well under HSE06's, 0.50, so their edges may be other states than the real ones, or have other shapes.", "The magnetic cell is twice as large as the crystal's primitive cell. That folds the bands, so the next band can be the same one, brought from another wavevector.", "The remaining notes are on the crystal's structure and ground state.", "The ground state's moments on plutonium are the spins alone, without the orbital moments that spin–orbit coupling brings. The real moments on plutonium, and their order, may be quite different, or they may vanish.", "The magnetic order is undecided, since the lowest states are too close to rank with confidence."]}, "run_times": {"this_property": ["r²SCAN+rVV10 single point with band energies, 5 runs (18 atoms, 144 k-points, spin-polarised): from 2.8 min (bands at 320 k-points) to 4.2 min (bands at 264 k-points) on 16 vCPUs, summing to 16 min.", "BoltzTraP2, band interpolation and Boltzmann transport (18 atoms, 16 bands, 416 irreducible k-points): 7 s on 4 vCPUs (Intel Xeon).", "Together these used 4.4 vCPU-hours."]}}